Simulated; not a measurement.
{"formula": "Li4CaP2", "space_group": "R-3m", "property": "relaxed structure and formation energy", "method": {"name": "r²SCAN", "program": "dft", "known_error": "On compounds other than oxides and halides in our tests, it missed measured formation enthalpies by 0.06 eV per atom and volumes by 1.6% on average. Its competing phases and elements may have used any of our builds. Put on one zero, their energies agreed within 0.13 meV per atom in nine of ten, but about one magnetic run in fifty ended in another state."}, "notes": ["A learned potential took the relaxation's first steps, and DFT finished it. No distortion of lower symmetry was looked for, except any that an order of spins or orbitals brings, so the crystal may be unstable against one.", "The hull is built from a list of measured and predicted phases of these elements, in the same method. Most of those were relaxed by a learned potential and then loosely by DFT, which in a few left the potential's cell as it was.", "A label such as Li1 counts that element's sites, in the structure's order.", "The formation energy is relative to bcc Li, fcc Ca and black P (measured enthalpies usually start from red P or else from white P, which lies higher).", "Our list of phases has no other structure of this formula, so none was compared.", "The gap in r²SCAN is typically 20 to 30% too narrow, by our tests."], "structure": {"cell": {"a": 4.219, "c": 22.563}, "sites": [["Li", "6c", 0, 0, 0.1368], ["Li", "6c", 0, 0, 0.4236], ["Ca", "3a", 0, 0, 0], ["P", "6c", 0, 0, 0.2498]], "relaxed_in": "r²SCAN", "before_relaxation": {"source": "a calculated one, made by putting other elements into a structure from the Materials Project or the Crystallography Open Database and relaxing it with the learned potential PET-OMat", "space_group": "R-3m", "cell": {"a": 4.227, "c": 22.631}, "sites": [["Li", "6c", 0, 0, 0.137], ["Li", "6c", 0, 0, 0.4243], ["Ca", "3a", 0, 0, 0], ["P", "6c", 0, 0, 0.2497]]}}, "values": {"formation_energy_eV_per_atom": -0.966, "energy_above_hull_meV_per_atom": 4, "cohesive_energy_eV_per_atom": 3.13, "band_gap_eV": 1.48, "gap_is_direct": false, "least_direct_gap_eV": 2.48, "density_g_per_cm3": 1.86, "volume_Å3_per_atom": 16.56, "magnetic_order": "none", "dimensions_of_bonding": 3, "is_polar": false, "nearest_neighbours_Å": {"Li–P": 2.44, "Ca–P": 3.08}, "neighbours": {"Li1": "4 P (1 at 2.55 and 3 at 2.72 Å) and 3 Li at 2.65 Å [LiP₄ tetrahedron, angles 102 to 116°]", "Li2": "3 P at 2.44 Å [LiP₃ trigonal plane]", "Ca": "6 P at 3.08 Å and 8 Li (2 at 3.09 and 6 at 3.17 Å) [CaP₆ octahedron, angles 86 to 94°]", "P": "7 Li (3 at 2.44, 1 at 2.55 and 3 at 2.72 Å) and 3 Ca at 3.08 Å"}, "lowest_mixture_of_other_formulas": [{"formula": "Li3P", "space_group": "P6_3/mmc", "share_of_atoms": 0.571, "formation_energy_eV_per_atom": -0.799, "structure_is_from": "the Materials Project"}, {"formula": "LiCaP", "space_group": "Pnma", "share_of_atoms": 0.429, "formation_energy_eV_per_atom": -1.2, "structure_is_from": "the Materials Project"}], "energy_above_that_mixture_meV_per_atom": 4}, "notes_on_the_results": {"notes": ["Through its 4 P, Li1 shares a face with 1 Ca, edges with 6 Li, and corners with 12 Li (Li–P–Li 86 to 150°) and 9 Ca. Through its 3 P, Li2 shares edges with 3 Li and 3 Ca, and corners with 12 Li (Li–P–Li 86 to 150°) and 3 Ca. Through its 6 P, Ca shares faces with 2 Li, edges with 6 Li and 6 Ca, and corners with 24 Li.", "The relaxed crystal is itself among the listed phases, one built by analogy with a form of Li₄SrP₂.", "No moments survive from a start with parallel spins.", "The band gap is indirect, from Γ to the zone-boundary point k = (0, 0.5, 1). The least direct gap lies at the zone-boundary point k = (0, 0.5, 1). Here k is in the reciprocal axes of the conventional cell."]}, "run_times": {"relaxation_and_ground_state": ["r²SCAN single point, 2 runs (7 atoms): 5 s (392 k-points) and 6 s (100 k-points, spin-polarised) on 4 vCPUs (Intel Xeon).", "r²SCAN relaxation (7 atoms, 100 k-points, 5 steps): 9 s on 4 vCPUs (Intel Xeon).", "r²SCAN single point with band energies, 2 runs (7 atoms, 100 k-points): 4 s (bands at 8 k-points) and 6 s (bands at 68 k-points) on 4 vCPUs (Intel Xeon).", "Together these used 2.0 vCPU-minutes."]}}